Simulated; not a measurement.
{"formula": "Ba3Ta2S7", "space_group": "I4/mmm", "property": "band gap", "method": {"name": "HSE06, without phonons or spin–orbit coupling, but for the values that name the coupling", "program": "dft", "known_error": "In our tests HSE06 closed several narrow gaps, of up to 0.3 eV, and an optical one of 0.75 eV. A zero can also be false where the real crystal has a lower symmetry."}, "notes": ["The calculation keeps the crystal's symmetry, so it could miss a gap that needs orbitals or charges to order, or atoms to pair."], "values": {"band_gap_eV": 0.0, "band_gap_with_spin_orbit_eV": 0.0}, "structure": {"cell": {"a": 4.808, "c": 25.351}, "sites": [["Ba", "2a", 0, 0, 0], ["Ba", "4e", 0, 0, 0.1832], ["Ta", "4e", 0, 0, 0.4044], ["S", "2b", 0, 0, 0.5], ["S", "4e", 0, 0, 0.3048], ["S", "8g", 0, 0.5, 0.0954]], "relaxed_in": "r²SCAN+rVV10", "starting_structure": "a calculated one from the Alexandria database"}, "ground_state": {"method": "r²SCAN+rVV10", "program": "dft", "energy_above_hull_meV_per_atom": 30, "band_gap_eV": 0.0, "band_gap_with_spin_orbit_eV": 0.0, "magnetic_order": "none"}, "notes_on_the_results": {"notes": ["When HSE06 is made self-consistent with spin–orbit coupling, there is still no gap."]}, "run_times": {"this_property": ["HSE06 single point with band energies (12 atoms, 64 k-points, bands at 4 k-points): 24 s on 16 vCPUs (AMD EPYC).", "HSE06 single point (12 atoms, 64 k-points): 16 s on 16 vCPUs (AMD EPYC).", "r²SCAN+SOC single point with band energies (12 atoms, 100 k-points, with a search for the band edges over many further k-points): 13 s on 16 vCPUs (AMD EPYC).", "HSE06+SOC single point with band energies (12 atoms, 64 k-points, bands at 1 k-point): 1.7 min on 32 vCPUs (AMD EPYC).", "r²SCAN single point, 2 runs (12 atoms): 11 s (49 k-points) and 23 s (288 k-points) on 4 vCPUs (AMD EPYC).", "r²SCAN single point with band energies (12 atoms, 144 k-points, bands at 87 k-points): 7 s on 16 vCPUs (AMD EPYC).", "Together these used 73 vCPU-minutes."]}}